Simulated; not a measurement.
{"formula": "ScZr4N", "space_group": "C2/c", "property": "optical response and colour of a metal", "method": {"name": "r²SCAN", "program": "dft", "known_error": "In our tests on 21 metals, its reflectance near 633 nm missed the measured one by 4 percentage points in the median, but by 19 to 28 in copper, TiN and AuAl₂, and in an earlier test by 38 in VN."}, "notes": ["The spectrum is that of independent particles, without local fields or spin–orbit coupling. The free electrons' damping isn't calculated, but taken as 0.1 eV. The transitions between bands are smeared by 0.1 eV, and their lifetimes, which would smooth peaks and dips, are left out.", "A reflectance is a flat surface's at normal incidence, and the colour is that of its mirror reflection in daylight. They and ε are means over polarisations. The film is free-standing and has that mean ε, and the sunlight is AM1.5G. The sphere is far smaller than the wavelength, and a value for a range is a mean over photon energy.", "The lowest plasmon is taken as the first energy at which ε₁ rises through zero with an ε₂ under 2, or under 5 if that zero is sharp. The strongest peak of energy loss can lie far higher. Over 8 eV ε₁ often grazes zero, so the plasmon can be many eV wide, and another zero could have counted. Its energy hasn't been tested against measurement."], "values": {"unscreened_plasma_energy_of_free_electrons_eV": 2.02, "least_unscreened_plasma_energy_over_polarisations_eV": 1.68, "polarisation_of_plasmon_and_onset": "in the direction in which the crystal conducts best", "lowest_plasmon_eV": 15.63, "interband_onset_eV": null, "reflectance_percent": {"450 nm": 51, "550 nm": 54, "633 nm": 55, "650 nm": 55}, "permittivity_at_633_nm": {"ε1": 0.64, "ε2": 23}, "interband_ε2": {"0.5 eV": 55, "0.75 eV": 40, "1 eV": 30, "1.25 eV": 25, "1.5 eV": 24, "2 eV": 22, "3 eV": 12, "5 eV": 7.3}, "colour_CIELAB": {"L*": 79, "a*": -1, "b*": 3, "C*": 3}, "sunlight_absorbed_by_an_opaque_piece_percent": 44, "daylight_through_a_10_nm_film_percent": 23, "width_of_hyperbolic_range_eV": 0.0, "absorption_of_a_small_sphere_in_water_um2_per_um3": {"400 to 700 nm": 16, "700 to 1350 nm": 5.2}, "mean_interband_ε2_from_800_to_2500_nm": 33}, "structure": {"cell": {"a": 14.46, "b": 5.606, "c": 6.203, "beta": 103.92}, "sites": [["Sc", "4e", 0, 0.082, 0.25], ["Zr", "8f", 0.1046, 0.4271, 0.9482], ["Zr", "8f", 0.204, 0.0686, 0.6689], ["N", "4c", 0.25, 0.25, 0]], "relaxed_in": "r²SCAN", "starting_structure": "a calculated one from the Alexandria database"}, "ground_state": {"method": "r²SCAN", "program": "dft", "energy_above_hull_meV_per_atom": 64, "magnetic_order": "none"}, "notes_on_the_results": {"notes": ["The free electrons' plasma energy is 2.02 eV (2.4 at 38° from a, 1.9 along b and 1.7 at 52° from c). The plasmon is given for light polarised in the direction in which the crystal conducts best. That polarisation's ε₁ first rises through zero at 1.27 eV, but with an ε₂ of 27 that is too damped to count as a plasmon. The lowest zero that is sharp, or has little loss, is the plasmon at 15.63 eV.", "For light polarised in the direction in which the crystal conducts best, the ε₂ of the transitions between bands is already over 1 at 0.3 eV, the lowest energy that is looked at, so no onset is given. A clear window, in which it stays under 1 just above the plasmon, is looked for only where the plasmon lies under 5 eV.", "At 633 nm, by axis, ε is −2.2 + 24i at 12° from c, 0.85 + 22i at 26° from a and 3.3 + 22i along b. Depending on the polarisation, the reflectance runs from 53 to 59%, a contrast of 6 points.", "The absorption of a small sphere of it in water has no strong, clear peak between 0.5 and 5 eV, but rises to 61 μm² per μm³ by 5 eV. The sphere's plasmon needs ε₁ near −3.5 and a small ε₂.", "From 4.15 eV to 5.27 eV, ε₁ is negative for one polarisation and positive for another, and that is the widest of several such stretches. But to count as hyperbolic it has to be larger in size than ε₂ in both, and no such range is 0.05 eV wide. Within that stretch it comes nearest at 4.80 eV, where ε is −1.0 + 7.3i at 25° from c and 0.67 + 7.1i at 39° from a."]}, "run_times": {"this_property": ["r²SCAN single point with independent-particle optics (12 atoms, 240 k-points, 120 empty bands): 12 min on 16 vCPUs (AMD EPYC)."]}}